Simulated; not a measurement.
{"series": "Responses to fields and strains: ZnO with 2n Sc on cation sites and n cation vacancies, in a cell of 48 formula units, stress-free", "what_changes": "the number n", "about": "These values are gathered from the members' own records, and the series may have further members that aren't given here. A pair of members is compared in the methods that have both. The methods disagree on it if two put it in opposite orders, each by more than any stated margin, and it's otherwise too close to tell if one is within that margin. Signs are counted likewise. A percentage is null where the mean size is within the margin. Agreement between methods doesn't show that they're right.", "quantities": [{"quantity": "the wurtzite phase's static permittivity along c", "methods_and_checks": ["DFT, for one domain at 0 K, from structures that the learned potential PET-MAD proposed. Each functional has its own relaxations. Against measurements, the static permittivity of stress-free cells in r²SCAN+rVV10 had errors of +12 to +18% (2 values) in ZnO and its alloys."], "members": [{"member": "n = 0 (Zn48O48)", "r²SCAN+rVV10": 9.52, "r²SCAN": 9.65, "PBEsol": 10.86, "LDA": 10.11, "HSE06": 9.04}, {"member": "n = 1 (Zn45Sc2O48)", "r²SCAN+rVV10": 11.35, "r²SCAN": 11.01, "PBEsol": 11.35, "LDA": 12.61, "HSE06": 9.56}, {"member": "n = 2 (Zn42Sc4O48)", "r²SCAN+rVV10": 12.41, "r²SCAN": 13.86, "PBEsol": 19.03, "LDA": 13.4, "HSE06": 12.71}, {"member": "n = 3 (Zn39Sc6O48)", "r²SCAN+rVV10": 11.33, "r²SCAN": 11.23, "PBEsol": 12.0, "LDA": 11.45, "HSE06": 10.63}], "agreement": {"margin": 0.05, "all methods": {"on_each_member's_sign": {"agree": 4, "disagree": 0}, "on_each_pair's_order": {"agree": 5, "disagree": 1}}, "r²SCAN against r²SCAN+rVV10": {"on_each_member's_sign": {"agree": 4, "disagree": 0}, "on_each_pair's_order": {"agree": 5, "disagree": 0, "too_close_to_tell": 1}, "mean_difference": 0.285, "mean_absolute_difference_as_percent_of_the_mean_size": 4.5, "mean_absolute_difference_in_changes_between_members_as_percent_of_their_mean_size": 64.4}, "PBEsol against r²SCAN+rVV10": {"on_each_member's_sign": {"agree": 4, "disagree": 0}, "on_each_pair's_order": {"agree": 5, "disagree": 0, "too_close_to_tell": 1}, "mean_difference": 2.16, "mean_absolute_difference_as_percent_of_the_mean_size": 19.3, "mean_absolute_difference_in_changes_between_members_as_percent_of_their_mean_size": 236.2}, "LDA against r²SCAN+rVV10": {"on_each_member's_sign": {"agree": 4, "disagree": 0}, "on_each_pair's_order": {"agree": 5, "disagree": 0, "too_close_to_tell": 1}, "mean_difference": 0.74, "mean_absolute_difference_as_percent_of_the_mean_size": 6.6, "mean_absolute_difference_in_changes_between_members_as_percent_of_their_mean_size": 44.0}, "HSE06 against r²SCAN+rVV10": {"on_each_member's_sign": {"agree": 4, "disagree": 0}, "on_each_pair's_order": {"agree": 5, "disagree": 0, "too_close_to_tell": 1}, "mean_difference": -0.667, "mean_absolute_difference_as_percent_of_the_mean_size": 7.3, "mean_absolute_difference_in_changes_between_members_as_percent_of_their_mean_size": 74.7}}}, {"quantity": "the wurtzite phase's e33, in C/m²", "methods_and_checks": ["DFT, for one domain at 0 K, from structures that the learned potential PET-MAD proposed. Each functional has its own relaxations. Against measurements, the constants e of stress-free cells in r²SCAN+rVV10 had errors of +9 to +43% (3 values) in ZnO and its alloys."], "members": [{"member": "n = 0 (Zn48O48)", "r²SCAN+rVV10": 1.33, "r²SCAN": 1.26, "PBEsol": 1.25, "LDA": 1.32, "HSE06": 1.16}, {"member": "n = 1 (Zn45Sc2O48)", "r²SCAN+rVV10": 2.04, "r²SCAN": 2.14, "PBEsol": 1.75, "LDA": 2.69, "HSE06": 1.54}, {"member": "n = 2 (Zn42Sc4O48)", "r²SCAN+rVV10": 1.86, "r²SCAN": 2.07, "PBEsol": 3.15, "LDA": 1.92, "HSE06": 2.52}, {"member": "n = 3 (Zn39Sc6O48)", "r²SCAN+rVV10": 1.68, "r²SCAN": 1.57, "PBEsol": 1.52, "LDA": 1.59, "HSE06": 1.45}], "agreement": {"margin": 0.015, "all methods": {"on_each_member's_sign": {"agree": 4, "disagree": 0}, "on_each_pair's_order": {"agree": 5, "disagree": 1}}, "r²SCAN against r²SCAN+rVV10": {"on_each_member's_sign": {"agree": 4, "disagree": 0}, "on_each_pair's_order": {"agree": 6, "disagree": 0}, "mean_difference": 0.0325, "mean_absolute_difference_as_percent_of_the_mean_size": 7.1, "mean_absolute_difference_in_changes_between_members_as_percent_of_their_mean_size": 48.9}, "PBEsol against r²SCAN+rVV10": {"on_each_member's_sign": {"agree": 4, "disagree": 0}, "on_each_pair's_order": {"agree": 5, "disagree": 1}, "mean_difference": 0.19, "mean_absolute_difference_as_percent_of_the_mean_size": 26.3, "mean_absolute_difference_in_changes_between_members_as_percent_of_their_mean_size": 208.7}, "LDA against r²SCAN+rVV10": {"on_each_member's_sign": {"agree": 4, "disagree": 0}, "on_each_pair's_order": {"agree": 6, "disagree": 0}, "mean_difference": 0.152, "mean_absolute_difference_as_percent_of_the_mean_size": 11.7, "mean_absolute_difference_in_changes_between_members_as_percent_of_their_mean_size": 99.1}, "HSE06 against r²SCAN+rVV10": {"on_each_member's_sign": {"agree": 4, "disagree": 0}, "on_each_pair's_order": {"agree": 5, "disagree": 1}, "mean_difference": -0.06, "mean_absolute_difference_as_percent_of_the_mean_size": 22.6, "mean_absolute_difference_in_changes_between_members_as_percent_of_their_mean_size": 153.2}}}, {"quantity": "the wurtzite phase's d33 with its plane clamped, in pm/V", "methods_and_checks": ["DFT, for one domain at 0 K, from structures that the learned potential PET-MAD proposed. Each functional has its own relaxations. Against measurements, the constants d of stress-free cells in r²SCAN+rVV10 had errors of +71 to +122% (2 values) in ZnO and its alloys."], "members": [{"member": "n = 0 (Zn48O48)", "r²SCAN+rVV10": 5.95, "r²SCAN": 5.71, "PBEsol": 5.75, "LDA": 5.51, "HSE06": 5.3}, {"member": "n = 1 (Zn45Sc2O48)", "r²SCAN+rVV10": 12.01, "r²SCAN": 15.33, "PBEsol": 11.17, "LDA": 20.03, "HSE06": 9.04}, {"member": "n = 2 (Zn42Sc4O48)", "r²SCAN+rVV10": 11.76, "r²SCAN": 13.43, "PBEsol": 26.2, "LDA": 11.21, "HSE06": 22.29}, {"member": "n = 3 (Zn39Sc6O48)", "r²SCAN+rVV10": 11.79, "r²SCAN": 10.64, "PBEsol": 10.39, "LDA": 10.17, "HSE06": 9.59}], "agreement": {"margin": 0.05, "all methods": {"on_each_member's_sign": {"agree": 4, "disagree": 0}, "on_each_pair's_order": {"agree": 3, "disagree": 2, "too_close_to_tell": 1}}, "r²SCAN against r²SCAN+rVV10": {"on_each_member's_sign": {"agree": 4, "disagree": 0}, "on_each_pair's_order": {"agree": 5, "disagree": 0, "too_close_to_tell": 1}, "mean_difference": 0.9, "mean_absolute_difference_as_percent_of_the_mean_size": 15.4, "mean_absolute_difference_in_changes_between_members_as_percent_of_their_mean_size": 84.1}, "PBEsol against r²SCAN+rVV10": {"on_each_member's_sign": {"agree": 4, "disagree": 0}, "on_each_pair's_order": {"agree": 4, "disagree": 1, "too_close_to_tell": 1}, "mean_difference": 3.0, "mean_absolute_difference_as_percent_of_the_mean_size": 40.7, "mean_absolute_difference_in_changes_between_members_as_percent_of_their_mean_size": 264.5}, "LDA against r²SCAN+rVV10": {"on_each_member's_sign": {"agree": 4, "disagree": 0}, "on_each_pair's_order": {"agree": 5, "disagree": 0, "too_close_to_tell": 1}, "mean_difference": 1.35, "mean_absolute_difference_as_percent_of_the_mean_size": 25.6, "mean_absolute_difference_in_changes_between_members_as_percent_of_their_mean_size": 159.4}, "HSE06 against r²SCAN+rVV10": {"on_each_member's_sign": {"agree": 4, "disagree": 0}, "on_each_pair's_order": {"agree": 3, "disagree": 2, "too_close_to_tell": 1}, "mean_difference": 1.18, "mean_absolute_difference_as_percent_of_the_mean_size": 39.4, "mean_absolute_difference_in_changes_between_members_as_percent_of_their_mean_size": 230.9}}}, {"quantity": "the wurtzite phase's thickness coupling kt², in %", "methods_and_checks": ["DFT, for one domain at 0 K, from structures that the learned potential PET-MAD proposed. Each functional has its own relaxations. This quantity wasn't checked against measurements in ZnO."], "members": [{"member": "n = 0 (Zn48O48)", "r²SCAN+rVV10": 8.6, "r²SCAN": 7.8, "PBEsol": 6.9, "LDA": 7.5, "HSE06": 7.1}, {"member": "n = 1 (Zn45Sc2O48)", "r²SCAN+rVV10": 19.6, "r²SCAN": 25.2, "PBEsol": 16.3, "LDA": 32.5, "HSE06": 14.1}, {"member": "n = 2 (Zn42Sc4O48)", "r²SCAN+rVV10": 16.6, "r²SCAN": 18.5, "PBEsol": 32.9, "LDA": 15.3, "HSE06": 33.3}, {"member": "n = 3 (Zn39Sc6O48)", "r²SCAN+rVV10": 16.5, "r²SCAN": 14.4, "PBEsol": 12.9, "LDA": 13.8, "HSE06": 12.9}], "agreement": {"margin": 0.15, "all methods": {"on_each_member's_sign": {"agree": 4, "disagree": 0}, "on_each_pair's_order": {"agree": 4, "disagree": 1, "too_close_to_tell": 1}}, "r²SCAN against r²SCAN+rVV10": {"on_each_member's_sign": {"agree": 4, "disagree": 0}, "on_each_pair's_order": {"agree": 5, "disagree": 0, "too_close_to_tell": 1}, "mean_difference": 1.15, "mean_absolute_difference_as_percent_of_the_mean_size": 17.0, "mean_absolute_difference_in_changes_between_members_as_percent_of_their_mean_size": 77.9}, "PBEsol against r²SCAN+rVV10": {"on_each_member's_sign": {"agree": 4, "disagree": 0}, "on_each_pair's_order": {"agree": 4, "disagree": 1, "too_close_to_tell": 1}, "mean_difference": 1.92, "mean_absolute_difference_as_percent_of_the_mean_size": 40.6, "mean_absolute_difference_in_changes_between_members_as_percent_of_their_mean_size": 185.2}, "LDA against r²SCAN+rVV10": {"on_each_member's_sign": {"agree": 4, "disagree": 0}, "on_each_pair's_order": {"agree": 5, "disagree": 0, "too_close_to_tell": 1}, "mean_difference": 1.95, "mean_absolute_difference_as_percent_of_the_mean_size": 29.4, "mean_absolute_difference_in_changes_between_members_as_percent_of_their_mean_size": 142.0}, "HSE06 against r²SCAN+rVV10": {"on_each_member's_sign": {"agree": 4, "disagree": 0}, "on_each_pair's_order": {"agree": 4, "disagree": 1, "too_close_to_tell": 1}, "mean_difference": 1.52, "mean_absolute_difference_as_percent_of_the_mean_size": 44.5, "mean_absolute_difference_in_changes_between_members_as_percent_of_their_mean_size": 207.6}}}, {"quantity": "the wurtzite phase's C33, in GPa", "methods_and_checks": ["DFT, for one domain at 0 K, from structures that the learned potential PET-MAD proposed. Each functional has its own relaxations. Against measurements, the stiffness of stress-free cells in r²SCAN+rVV10 had errors of −19 to +14% (5 values) in ZnO and its alloys."], "members": [{"member": "n = 0 (Zn48O48)", "r²SCAN+rVV10": 223.0, "r²SCAN": 221.0, "PBEsol": 217.0, "LDA": 239.0, "HSE06": 219.0}, {"member": "n = 1 (Zn45Sc2O48)", "r²SCAN+rVV10": 170.0, "r²SCAN": 140.0, "PBEsol": 157.0, "LDA": 134.0, "HSE06": 170.0}, {"member": "n = 2 (Zn42Sc4O48)", "r²SCAN+rVV10": 158.0, "r²SCAN": 154.0, "PBEsol": 120.0, "LDA": 171.0, "HSE06": 113.0}, {"member": "n = 3 (Zn39Sc6O48)", "r²SCAN+rVV10": 142.0, "r²SCAN": 147.0, "PBEsol": 146.0, "LDA": 157.0, "HSE06": 151.0}], "agreement": {"margin": 1.5, "all methods": {"on_each_member's_sign": {"agree": 4, "disagree": 0}, "on_each_pair's_order": {"agree": 3, "disagree": 3}}, "r²SCAN against r²SCAN+rVV10": {"on_each_member's_sign": {"agree": 4, "disagree": 0}, "on_each_pair's_order": {"agree": 4, "disagree": 2}, "mean_difference": -7.75, "mean_absolute_difference_as_percent_of_the_mean_size": 5.9, "mean_absolute_difference_in_changes_between_members_as_percent_of_their_mean_size": 42.0}, "PBEsol against r²SCAN+rVV10": {"on_each_member's_sign": {"agree": 4, "disagree": 0}, "on_each_pair's_order": {"agree": 5, "disagree": 1}, "mean_difference": -13.2, "mean_absolute_difference_as_percent_of_the_mean_size": 8.8, "mean_absolute_difference_in_changes_between_members_as_percent_of_their_mean_size": 52.2}, "LDA against r²SCAN+rVV10": {"on_each_member's_sign": {"agree": 4, "disagree": 0}, "on_each_pair's_order": {"agree": 4, "disagree": 2}, "mean_difference": 2.0, "mean_absolute_difference_as_percent_of_the_mean_size": 11.5, "mean_absolute_difference_in_changes_between_members_as_percent_of_their_mean_size": 62.0}, "HSE06 against r²SCAN+rVV10": {"on_each_member's_sign": {"agree": 4, "disagree": 0}, "on_each_pair's_order": {"agree": 5, "disagree": 1}, "mean_difference": -10.0, "mean_absolute_difference_as_percent_of_the_mean_size": 8.4, "mean_absolute_difference_in_changes_between_members_as_percent_of_their_mean_size": 65.1}}}]}